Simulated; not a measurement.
{"material": "amorphous SiO₂/largely crystalline HfO₂ with an oxide layer of 75% Ce and 25% Ta", "family": "dipole layers between amorphous silica and largely crystalline hafnia", "design": {"dopant": "Ce", "codopant": "Ta", "share": 25}, "added_cations_1e14_per_cm2": {"Ce": 5.44, "Ta": 1.81}, "method": "Learned potentials made this structure. NEP89 quenched the two films, and PET-MAD relaxed them, and then, with every mass set to 25 u, melted the middle of the stack at 5000 K, held it at 3200 K for 4.5 ps, cooled it to 1400 K in 9 ps and then to 100 K, and relaxed it. r²SCAN at 500 eV (PAW, Γ point, dipole correction) then relaxed it for up to 12 steps, towards 0.12 eV/Å. Atoms tagged 0 stayed where the potentials put them, and those tagged 2 moved as one body. The undoped stacks' and crystalline oxides' values were calculated beforehand in the DFT code, with the same PAW files. A threshold shift is the vacuum step of a blank, which is the same stack with a layer of HfO₂, less this stack's.", "check_against_measurements": "This method missed its check: for six elements, differences between mean shifts were 0.32 V off, where 0.25 was allowed and predicting no change gives 0.44. That supports a large change's direction, and not its size. The other quantities are unchecked. No measured shift was compared for Ce.", "limits": "There is no silicon channel, gate metal or fixed charge, and the layer was put at the interface by hand. The potentials have no explicit long-range electrostatics. PET-MAD's energies favour large dipoles more than r²SCAN's do, so it probably exaggerates differences between layers. The slab's free faces can set its gap. The melt's height is fixed by an assumed volume for each oxide, which the added thickness mostly repeats.", "note": "This is one small glass. Its step scatters from glass to glass by 0.6 to 1.2 V, depending on the layer, so only the mean of many is a prediction. A state's shares are as the DFT code divides it among the atoms, and another division would give other shares.", "zero_of_the_shifts": "The blank only adds HfO₂ to HfO₂, which should shift nothing, yet its vacuum step lies 0.26 ± 0.05 V from that of the stack with no layer, for an unknown cause. So the zero of these shifts is unsure by about that much, and those from the blank were mostly more negative than the measured ones.", "threshold_shift_of_all_cells_V": {"mean": -0.373, "standard_error": 0.055, "cells": 120, "mean_from_the_stack_with_no_layer": -0.098}, "r2SCAN": {"vacuum_step_hafnia_less_silica_eV": -1.695, "slab_gap_eV": 1.502, "highest_filled_state_shares": {"O": 0.95, "Si": 0.01, "Hf": 0.01, "Ce": 0.02, "Ta": 0.01}, "lowest_empty_state_shares": {"O": 0.03, "Si": 0.0, "Hf": 0.0, "Ce": 0.96, "Ta": 0.0}, "threshold_shift_V": -0.007, "largest_force_left_eV_per_angstrom": 0.292, "dopants": {"Ce": {"effective_coordination_number": 5.17, "oxygen_bond_angstrom": 2.258, "share_of_its_oxygens_on_Si": 0.59, "share_of_its_oxygens_on_Hf": 0.45}, "Ta": {"effective_coordination_number": 5.19, "oxygen_bond_angstrom": 1.944, "share_of_its_oxygens_on_Si": 0.2, "share_of_its_oxygens_on_Hf": 0.5}}, "Si_O_Si_bridges": 37, "oxygens_on_one_Si": 22, "O_O_bonds": 0}, "structure_from_the_learned_potentials": {"cell_angstrom": [10.5, 10.5, 29.0], "elements": "O O O O O Si Si Si Si O Si Si O O O O O O O O Si Si O O Si Si O O O O Si O O Si Si O O Si O O Si Si Si Si O Si O O O O O O Si Si O O O Si O O O O O Si O O O O O Si O O Hf O Hf Hf Hf Hf O O O O O O O O O O O Hf O O O O O O O O O O O O O O Hf Hf Hf O O O O O Hf Hf Hf O O O O O Hf Hf Hf Hf Hf Hf O Hf O Hf Hf O O O O O Hf Hf O O Hf O O O Ce O O O O Ta O O O Ce Ce O O Ta O O O Ce O O O O Ce O Ce", "tags": "0110100111100100111001010110001111000011111110111000011100000000001110012211112111212112212221211212122112122121212112121221222211221111212221121111111111111111111111111", "positions_angstrom": [[1.5, 6.109, 8.508], [0.953, 3.631, 16.603], [0.611, 10.107, 11.037], [9.453, 1.032, 5.181], [8.959, 0.428, 12.232], [4.208, 8.184, 6.186], [9.647, 2.476, 5.976], [1.754, 6.156, 14.392], [9.473, 10.261, 10.852], [2.993, 9.378, 9.773], [7.941, 4.936, 9.418], [3.072, 6.487, 8.374], [7.533, 4.379, 7.877], [0.918, 7.54, 14.563], [8.498, 3.562, 5.562], [2.8, 2.696, 7.5], [2.219, 1.569, 9.78], [3.159, 0.935, 12.221], [6.774, 7.245, 14.838], [9.347, 2.106, 7.539], [7.524, 4.675, 6.291], [1.669, 3.301, 13.55], [7.769, 8.031, 7.619], [9.998, 9.645, 14.173], [6.704, 9.218, 7.649], [0.078, 6.724, 8.838], [6.925, 6.088, 9.957], [3.265, 4.152, 5.416], [8.193, 6.123, 5.906], [9.105, 8.671, 5.379], [2.674, 2.175, 11.228], [8.261, 3.316, 13.224], [9.234, 0.794, 9.653], [7.181, 3.325, 11.986], [9.963, 10.041, 5.692], [0.976, 9.902, 5.173], [5.645, 8.907, 6.464], [2.952, 1.328, 8.364], [5.217, 9.927, 11.138], [3.748, 3.35, 10.918], [2.209, 4.559, 16.868], [1.646, 8.891, 10.575], [8.119, 3.314, 14.861], [8.549, 9.993, 13.517], [1.408, 2.881, 11.992], [2.338, 2.895, 5.943], [6.606, 2.869, 15.284], [3.639, 6.497, 9.913], [6.359, 1.903, 12.133], [3.351, 7.867, 7.539], [0.69, 3.065, 5.811], [9.98, 10.101, 7.314], [4.397, 5.188, 6.054], [4.536, 9.946, 9.664], [5.747, 9.017, 8.98], [9.878, 0.024, 16.798], [5.934, 4.643, 5.851], [2.359, 10.478, 5.788], [3.961, 5.355, 7.622], [3.424, 9.337, 5.366], [2.252, 0.192, 7.42], [2.692, 1.472, 5.193], [4.458, 0.77, 8.628], [8.807, 7.499, 6.512], [10.143, 7.243, 7.376], [4.354, 6.725, 5.439], [8.639, 8.93, 10.455], [2.143, 8.423, 12.036], [7.887, 3.708, 10.524], [9.003, 0.622, 8.096], [7.481, 0.161, 7.666], [0.586, 7.91, 9.841], [3.788, 5.29, 23.398], [4.938, 3.539, 23.823], [5.709, 1.773, 19.233], [5.129, 7.48, 18.339], [0.072, 8.604, 16.174], [10.431, 6.229, 18.736], [10.188, 3.548, 23.827], [1.587, 0.007, 20.146], [3.699, 9.184, 18.233], [7.021, 6.218, 17.611], [2.496, 3.546, 23.774], [9.908, 6.539, 16.779], [5.258, 5.29, 22.009], [3.618, 3.763, 16.818], [8.864, 7.228, 19.428], [5.257, 8.792, 22.007], [10.184, 0.047, 23.822], [3.692, 10.472, 16.562], [7.742, 0.046, 23.773], [7.784, 8.796, 21.815], [5.259, 1.793, 22.004], [2.005, 5.263, 18.343], [2.493, 0.043, 23.77], [7.508, 1.936, 18.218], [0.91, 8.219, 18.006], [2.537, 1.798, 21.815], [8.947, 0.015, 19.51], [2.535, 8.797, 21.81], [8.552, 8.484, 16.152], [4.935, 0.042, 23.82], [4.932, 7.04, 23.822], [9.14, 4.628, 19.118], [7.798, 8.936, 19.719], [1.123, 0.048, 22.297], [0.542, 1.685, 16.356], [7.786, 5.294, 21.818], [10.184, 7.044, 23.823], [8.327, 4.879, 15.316], [7.741, 7.049, 23.773], [0.233, 1.964, 18.512], [6.376, 3.542, 22.298], [4.663, 3.385, 15.198], [1.126, 3.549, 22.299], [2.434, 1.235, 17.484], [6.432, 7.201, 20.182], [7.788, 1.798, 21.816], [6.282, 0.13, 20.213], [7.745, 3.546, 23.774], [3.357, 5.009, 19.817], [3.785, 8.791, 23.396], [9.036, 8.795, 23.401], [7.285, 5.399, 19.558], [6.372, 7.042, 22.298], [9.039, 5.294, 23.402], [2.491, 7.047, 23.766], [3.791, 1.792, 23.398], [3.603, 7.101, 19.703], [2.095, 1.853, 19.474], [6.374, 0.043, 22.297], [0.007, 8.797, 22.011], [1.436, 3.57, 20.255], [6.699, 3.484, 20.155], [1.012, 4.803, 13.804], [4.185, 9.204, 14.359], [9.039, 1.797, 23.402], [2.197, 8.619, 19.521], [0.009, 1.801, 22.011], [2.536, 5.292, 21.813], [1.121, 7.046, 22.294], [5.148, 5.339, 18.956], [4.591, 7.474, 16.416], [0.007, 5.296, 22.009], [4.228, 5.305, 11.675], [1.08, 7.006, 20.233], [1.753, 9.999, 15.707], [5.361, 7.174, 12.519], [4.305, 1.276, 15.009], [8.018, 6.573, 16.092], [3.281, 3.572, 13.723], [9.449, 5.674, 9.374], [3.13, 6.478, 13.573], [1.764, 9.868, 13.517], [9.066, 2.177, 19.709], [5.263, 0.887, 17.499], [7.467, 0.216, 14.525], [4.877, 7.139, 14.546], [9.121, 2.298, 15.672], [5.077, 5.295, 14.826], [2.257, 5.82, 15.889], [6.819, 7.954, 11.093], [1.234, 1.996, 14.439], [6.053, 4.466, 12.234], [3.93, 2.842, 19.543], [7.577, 8.844, 12.888], [7.738, 0.268, 16.727], [6.64, 8.929, 18.094], [5.305, 0.407, 13.18]]}, "structure_after_r2SCAN": {"cell_angstrom": [10.5, 10.5, 29.0], "elements": "O O O O O Si Si Si Si O Si Si O O O O O O O O Si Si O O Si Si O O O O Si O O Si Si O O Si O O Si Si Si Si O Si O O O O O O Si Si O O O Si O O O O O Si O O O O O Si O O Hf O Hf Hf Hf Hf O O O O O O O O O O O Hf O O O O O O O O O O O O O O Hf Hf Hf O O O O O Hf Hf Hf O O O O O Hf Hf Hf Hf Hf Hf O Hf O Hf Hf O O O O O Hf Hf O O Hf O O O Ce O O O O Ta O O O Ce Ce O O Ta O O O Ce O O O O Ce O Ce", "tags": "0110100111100100111001010110001111000011111110111000011100000000001110012211112111212112212221211212122112122121212112121221222211221111212221121111111111111111111111111", "positions_angstrom": [[1.5, 6.109, 8.508], [0.732, 4.181, 16.674], [0.644, 10.189, 11.022], [9.453, 1.032, 5.181], [9.037, 0.705, 12.214], [4.208, 8.184, 6.186], [9.647, 2.476, 5.976], [1.67, 6.469, 14.261], [9.509, 10.368, 10.921], [2.97, 9.411, 9.704], [7.941, 5.015, 9.392], [3.072, 6.487, 8.374], [7.533, 4.379, 7.877], [0.828, 7.847, 14.384], [8.498, 3.562, 5.562], [2.8, 2.696, 7.5], [2.207, 1.605, 9.771], [3.081, 1.068, 12.232], [6.703, 7.634, 14.719], [9.347, 2.106, 7.539], [7.524, 4.675, 6.291], [1.585, 3.602, 13.438], [7.769, 8.031, 7.619], [9.842, 9.798, 14.105], [6.704, 9.218, 7.649], [0.083, 6.738, 8.824], [6.979, 6.216, 9.934], [3.265, 4.152, 5.416], [8.193, 6.123, 5.906], [9.105, 8.671, 5.379], [2.626, 2.276, 11.198], [8.211, 3.576, 13.241], [9.197, 0.777, 9.651], [7.179, 3.466, 11.96], [9.963, 10.041, 5.692], [0.976, 9.902, 5.173], [5.645, 8.907, 6.464], [2.952, 1.328, 8.364], [5.152, 9.995, 11.108], [3.723, 3.421, 10.902], [2.06, 5.031, 16.833], [1.618, 8.948, 10.494], [7.934, 3.709, 14.85], [8.452, 10.37, 13.499], [1.359, 3.05, 11.918], [2.338, 2.895, 5.943], [6.443, 3.221, 15.246], [3.641, 6.558, 9.9], [6.447, 2.008, 12.043], [3.351, 7.867, 7.539], [0.69, 3.065, 5.811], [9.98, 10.101, 7.314], [4.397, 5.188, 6.054], [4.516, 9.954, 9.634], [5.753, 9.026, 8.986], [9.906, 0.444, 16.573], [5.934, 4.643, 5.851], [2.359, 10.478, 5.788], [3.961, 5.355, 7.622], [3.424, 9.337, 5.366], [2.252, 0.192, 7.42], [2.692, 1.472, 5.193], [4.458, 0.77, 8.628], [8.807, 7.499, 6.512], [10.143, 7.243, 7.376], [4.354, 6.725, 5.439], [8.727, 8.964, 10.728], [2.119, 8.442, 11.932], [7.898, 3.816, 10.519], [9.003, 0.622, 8.096], [7.481, 0.161, 7.666], [0.558, 7.983, 9.766], [3.545, 5.846, 23.316], [4.695, 4.095, 23.74], [5.476, 2.34, 19.218], [4.903, 7.982, 18.206], [-0.032, 8.99, 16.028], [10.251, 6.76, 18.659], [9.945, 4.104, 23.744], [1.366, 0.541, 20.056], [3.485, 9.625, 18.119], [6.846, 6.71, 17.521], [2.253, 4.102, 23.691], [9.794, 6.96, 16.663], [5.016, 5.846, 21.926], [3.418, 4.156, 16.722], [8.654, 7.73, 19.339], [5.014, 9.348, 21.924], [9.942, 0.603, 23.739], [3.439, 11.032, 16.595], [7.5, 0.602, 23.69], [7.542, 9.351, 21.732], [5.016, 2.349, 21.921], [1.897, 5.794, 18.28], [2.25, 0.599, 23.687], [7.249, 2.537, 18.176], [0.732, 8.656, 17.934], [2.294, 2.354, 21.732], [8.572, 0.433, 18.956], [2.292, 9.353, 21.727], [8.399, 8.922, 16.218], [4.692, 0.598, 23.737], [4.69, 7.596, 23.739], [8.912, 5.139, 19.029], [7.526, 9.429, 19.623], [0.88, 0.604, 22.214], [0.315, 2.265, 16.306], [7.543, 5.85, 21.735], [9.941, 7.6, 23.74], [8.148, 5.278, 15.268], [7.498, 7.604, 23.69], [-0.067, 2.437, 18.477], [6.134, 4.098, 22.214], [4.504, 3.654, 15.158], [0.884, 4.104, 22.216], [2.128, 1.727, 17.428], [6.194, 7.736, 20.093], [7.545, 2.354, 21.733], [6.086, 0.666, 20.135], [7.502, 4.102, 23.691], [3.202, 5.584, 19.778], [3.543, 9.347, 23.313], [8.793, 9.351, 23.318], [7.062, 5.96, 19.471], [6.13, 7.598, 22.215], [8.796, 5.85, 23.319], [2.249, 7.603, 23.683], [3.548, 2.348, 23.315], [3.412, 7.64, 19.657], [1.834, 2.412, 19.433], [6.131, 0.599, 22.214], [-0.236, 9.353, 21.928], [1.075, 4.094, 20.163], [6.479, 4.058, 20.098], [0.957, 5.123, 13.633], [4.13, 9.337, 13.956], [8.797, 2.353, 23.319], [1.989, 9.134, 19.443], [-0.234, 2.357, 21.928], [2.294, 5.848, 21.73], [0.879, 7.602, 22.211], [4.956, 5.864, 18.863], [4.459, 7.826, 16.271], [-0.236, 5.852, 21.926], [4.176, 5.389, 11.663], [0.871, 7.536, 20.159], [1.802, 10.136, 15.566], [5.372, 7.252, 12.428], [4.2, 1.519, 14.964], [7.891, 6.999, 16.031], [3.202, 3.845, 13.614], [9.469, 5.689, 9.365], [3.08, 6.719, 13.498], [1.842, 9.889, 13.41], [8.787, 2.871, 19.582], [4.922, 1.49, 17.566], [7.5, 0.675, 14.566], [4.802, 7.392, 14.433], [8.923, 2.777, 15.763], [5.001, 5.546, 14.734], [2.111, 6.23, 15.791], [6.796, 8.1, 11.097], [1.088, 2.456, 14.468], [6.005, 4.553, 12.208], [3.661, 3.407, 19.512], [7.251, 9.453, 12.861], [7.739, 0.66, 16.785], [6.373, 9.426, 17.996], [5.328, 0.56, 13.108]]}, "run_times": ["melt and quench of 2 cells with the learned potential PET-MAD, 64 runs (169 atoms): 2,068 to 5,326 s each on 4 vCPUs (AMD EPYC, Intel Xeon).", "r²SCAN relaxation, 127 runs (169 atoms): 461 to 5,617 s each on 16 vCPUs (AMD EPYC, Intel Xeon).", "HSE06 single point, 4 runs (169 atoms): 771 to 1,297 s each on 16 vCPUs (AMD EPYC, Intel Xeon)."]}